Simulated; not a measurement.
{"material": "amorphous Si₆₇La₃₃ oxide", "family": "silicate glasses and oxynitrides", "design": {"base": "Si", "second": "La", "second_percent": 33, "third": null, "third_percent": 0, "fourth": null, "fourth_percent": 0, "nitrogen": 0}, "nominal_atomic_percent": {"La": 11.64, "O": 64.73, "Si": 23.63}, "method": "One cell of this glass, which learned potentials quenched from the melt and DFT then relaxed. One cell's values scatter about the glass's. Springs kept the hot anions from pairing. So fast a quench leaves more disorder than a real glass has, and the composition may really crystallise or unmix. VASP then calculated the cells in r²SCAN+rVV10 at one k-point, without spin. A cell counts as relaxed if no force is over 0.15 eV/Å. A learned potential proposes how the ions follow a strain or a field, and directions in which it slides are pinned. That can leave one cell's modulus a fifth too high. The moduli are Voigt's averages, an upper bound. Neighbours are counted within 1.32 times the cation's usual distance to its three nearest anions, and their means are over the cations. The mean bond length averages each kind of bond's median. The formation energy is from the elements' crystals and molecules, whose runs had their own cutoff and k-meshes, with no correction. The electrons' responses are plain r²SCAN's. The spectrum is of independent electrons on a finer mesh, with the empty bands raised by HSE06's shift. Tauc's line is fitted where α is 30,000 to 200,000 per cm, and no gap is given where it ends well below the cells' lowest transitions. The index is at 633 nm, from ε∞ in a finite field, with that spectrum's dispersion.", "check_against_measurements": {"summary": "Against measurements on dense films and bulk glasses of oxides and oxynitrides, this method's mean error, and its root-mean-square error in a change, were: density 1% low and 5% (45 cases); Young's modulus 18% low and 21% (29 cases); index 1% high and 3% (34 cases); dielectric constant κ 3% low and 37% (76 cases); Tauc gap 13% low and 23% (31 cases, and 1 with no value). Over amorphous materials of all sorts, they were 1% high and 2% for 50 bond lengths, and 1% high and 13% for 53 coordination numbers. No formation energy or thermal conductivity was compared.", "properties": {"density": {"bar": "met", "least_change_taken_as_resolved": "12%"}, "Young's modulus": {"bar": "missed, with an error in a change of 21% (23% among films), against a bar of 11% and 64% for predicting no change", "least_change_taken_as_resolved": "26%"}, "refractive index": {"bar": "missed, with an error in a change of 4.1% among films, against a bar of 3.5% and 19% for predicting no change", "least_change_taken_as_resolved": "7%"}, "dielectric constant κ": {"bar": "missed, with an error in a change of 37% (45% among films), against a bar of 15% and 90% for predicting no change", "least_change_taken_as_resolved": "57%"}, "Tauc gap": {"bar": "missed, with an error in a change of 23%, against a bar of 9% and 39% for predicting no change", "least_change_taken_as_resolved": "26%"}, "mean bond length": {"bar": "missed, with an error in a change of 2.7% among films, against a bar of 2% and 22% for predicting no change", "least_change_taken_as_resolved": "4%"}, "mean coordination number": {"bar": "missed, with an error in a change of 13% (15% among films), against a bar of 10% and 69% for predicting no change", "least_change_taken_as_resolved": "17%"}}}, "known_limit": "In the comparison with measurements, five of nine films with much La or Zr had a calculated κ of 1.6 to 1.8 times the measured one, though two of LaLuO₃ had a third too little. So a rise in κ that comes from adding either may not be real.", "atoms_in_the_cell": {"La": 12, "O": 66, "Si": 24}, "density_g_per_cm3": 3.92, "youngs_modulus_gpa": 68.155, "mean_coordination": 5.083, "mean_bond_length_angstrom": 2.052, "formation_energy_ev_per_atom": -3.269, "bulk_modulus_gpa": 53.088, "shear_modulus_gpa": 26.498, "failures": [], "structure_from_the_learned_potential": {"cubic_cell_side_angstrom": 11.311, "positions_angstrom": {"La": [[10.164, 7.998, 4.33], [4.103, 4.816, 0.938], [5.342, 1.908, 4.97], [9.714, 1.623, 10.529], [1.403, 3.577, 4.0], [3.452, 10.806, 7.14], [10.305, 10.482, 7.563], [1.954, 6.307, 6.601], [6.551, 7.568, 7.393], [7.206, 5.994, 3.574], [1.717, 11.059, 11.283], [9.915, 6.42, 9.354]], "O": [[3.072, 1.946, 3.809], [8.179, 3.02, 1.07], [4.766, 8.58, 9.319], [6.547, 10.286, 9.973], [2.218, 8.667, 7.247], [4.134, 6.778, 11.224], [1.122, 0.078, 6.369], [8.059, 9.813, 6.884], [6.097, 0.625, 6.768], [2.252, 7.444, 4.568], [10.417, 3.811, 9.784], [8.052, 0.545, 1.024], [2.046, 6.798, 1.977], [0.618, 5.411, 8.451], [6.544, 5.096, 1.398], [11.171, 8.155, 8.316], [3.764, 8.686, 2.714], [5.35, 6.434, 5.633], [9.883, 4.059, 6.943], [8.443, 9.339, 0.297], [3.405, 1.832, 6.944], [4.041, 11.129, 4.791], [7.913, 5.619, 8.361], [6.094, 9.842, 2.456], [8.653, 5.898, 5.42], [0.576, 2.013, 0.248], [1.411, 2.742, 8.716], [11.107, 1.425, 4.43], [1.434, 4.423, 10.749], [10.01, 3.75, 4.388], [1.441, 8.952, 0.468], [2.234, 7.637, 9.561], [3.887, 11.05, 9.622], [10.18, 1.51, 8.108], [5.762, 4.166, 7.972], [9.494, 6.124, 2.708], [9.063, 10.805, 9.551], [3.634, 11.194, 2.158], [7.594, 8.24, 4.08], [1.168, 10.223, 9.157], [1.244, 3.338, 6.195], [3.133, 4.813, 5.063], [8.873, 1.9, 5.873], [4.24, 4.024, 10.149], [4.355, 6.268, 8.612], [10.488, 11.059, 0.755], [11.3, 8.361, 2.566], [1.542, 11.027, 3.703], [11.103, 6.735, 0.547], [11.061, 4.257, 1.536], [4.566, 9.666, 0.371], [6.223, 1.858, 2.669], [4.277, 6.215, 3.222], [8.176, 8.23, 9.241], [5.646, 4.254, 4.273], [11.237, 5.865, 5.364], [8.754, 10.063, 2.769], [3.144, 4.297, 7.684], [10.612, 10.173, 5.079], [7.001, 10.795, 4.682], [5.535, 9.422, 6.6], [8.793, 1.721, 3.226], [2.234, 3.545, 1.727], [8.952, 5.393, 0.269], [7.996, 2.863, 8.234], [7.081, 4.062, 10.297]], "Si": [[2.285, 2.899, 7.32], [4.365, 4.597, 8.693], [3.05, 0.342, 3.65], [10.181, 5.631, 1.362], [9.936, 4.934, 5.572], [3.025, 7.346, 3.2], [7.219, 4.212, 8.682], [3.814, 7.321, 9.787], [7.318, 9.727, 3.512], [6.715, 10.528, 6.31], [4.969, 10.009, 10.147], [4.562, 9.844, 1.964], [7.624, 4.428, 0.449], [1.377, 8.697, 8.631], [9.658, 2.148, 4.477], [9.308, 2.581, 7.321], [4.567, 5.39, 4.687], [9.06, 10.526, 1.231], [0.65, 4.059, 9.333], [0.477, 11.269, 4.914], [0.999, 3.5, 0.705], [0.848, 7.784, 1.357], [8.053, 9.636, 10.034], [7.659, 1.772, 2.057]]}}, "structure_relaxed_by_dft": {"cubic_cell_side_angstrom": 11.289, "positions_angstrom": {"La": [[10.141, 7.982, 4.306], [4.107, 4.787, 0.927], [5.329, 1.899, 4.961], [9.674, 1.628, 10.525], [1.375, 3.586, 3.985], [3.467, 10.791, 7.122], [10.285, 10.479, 7.551], [1.979, 6.32, 6.604], [6.495, 7.549, 7.405], [7.182, 5.993, 3.571], [1.712, 11.046, 11.28], [9.902, 6.41, 9.317]], "O": [[3.04, 1.937, 3.794], [8.164, 3.003, 1.045], [4.74, 8.56, 9.295], [6.54, 10.256, 9.945], [2.261, 8.667, 7.251], [4.126, 6.762, 11.215], [1.135, 0.09, 6.347], [8.063, 9.811, 6.88], [6.099, 0.647, 6.768], [2.264, 7.43, 4.565], [10.398, 3.805, 9.767], [8.036, 0.529, 1.028], [2.05, 6.769, 1.98], [0.621, 5.396, 8.416], [6.545, 5.083, 1.414], [11.159, 8.141, 8.245], [3.778, 8.661, 2.71], [5.276, 6.428, 5.674], [9.86, 4.064, 6.942], [8.428, 9.303, 0.311], [3.412, 1.836, 6.91], [4.047, 11.095, 4.758], [7.892, 5.609, 8.338], [6.091, 9.854, 2.448], [8.642, 5.912, 5.413], [0.57, 2.018, 0.254], [1.421, 2.73, 8.697], [11.08, 1.407, 4.389], [1.432, 4.427, 10.724], [9.979, 3.75, 4.384], [1.481, 8.923, 0.457], [2.21, 7.612, 9.541], [3.889, 11.041, 9.595], [10.173, 1.514, 8.118], [5.739, 4.152, 7.947], [9.461, 6.122, 2.696], [9.057, 10.782, 9.555], [3.614, 11.168, 2.132], [7.551, 8.23, 4.093], [1.147, 10.205, 9.152], [1.209, 3.3, 6.17], [3.114, 4.784, 5.046], [8.871, 1.885, 5.876], [4.208, 3.989, 10.124], [4.324, 6.246, 8.601], [10.483, 11.031, 0.762], [0.007, 8.359, 2.552], [1.539, 10.975, 3.686], [11.09, 6.727, 0.535], [11.042, 4.26, 1.548], [4.57, 9.634, 0.363], [6.187, 1.871, 2.643], [4.288, 6.187, 3.224], [8.167, 8.202, 9.221], [5.662, 4.251, 4.322], [11.228, 5.861, 5.357], [8.75, 10.037, 2.783], [3.123, 4.291, 7.647], [10.597, 10.139, 5.085], [7.001, 10.8, 4.679], [5.533, 9.423, 6.591], [8.749, 1.729, 3.226], [2.237, 3.553, 1.725], [8.943, 5.38, 0.248], [7.979, 2.851, 8.228], [7.04, 4.07, 10.277]], "Si": [[2.271, 2.886, 7.286], [4.338, 4.574, 8.669], [3.037, 0.334, 3.63], [10.16, 5.63, 1.351], [9.92, 4.937, 5.568], [3.037, 7.322, 3.195], [7.195, 4.202, 8.661], [3.792, 7.301, 9.777], [7.303, 9.72, 3.515], [6.72, 10.525, 6.309], [4.961, 9.989, 10.122], [4.56, 9.825, 1.951], [7.615, 4.422, 0.439], [1.375, 8.69, 8.61], [9.637, 2.142, 4.466], [9.299, 2.581, 7.321], [4.551, 5.37, 4.7], [9.055, 10.492, 1.24], [0.653, 4.048, 9.307], [0.478, 11.243, 4.896], [0.996, 3.508, 0.705], [0.864, 7.766, 1.347], [8.044, 9.603, 10.024], [7.631, 1.766, 2.042]]}}, "run_times": ["melt and quench on the learned potential PET-MAD-S 1.6 (with VASP's single points, to correct its pressure), 6 runs (102 atoms): 5,631 to 14,073 s each on 4 vCPUs (AMD EPYC).", "r²SCAN+rVV10 relaxation in VASP, 6 runs (102 atoms): 323 to 3,874 s each on 16 vCPUs (AMD EPYC, Intel Xeon).", "r²SCAN response to a field in VASP, 4 runs (102 atoms): 1,627 to 2,665 s each on 16 vCPUs (AMD EPYC, Intel Xeon).", "r²SCAN+rVV10 force constants in VASP, 4 runs (102 atoms): 712 to 2,065 s each on 16 vCPUs (AMD EPYC, Intel Xeon).", "r²SCAN+rVV10 elastic constants in VASP, 6 runs (102 atoms): 995 to 2,264 s each on 16 vCPUs (AMD EPYC, Intel Xeon).", "HSE06 levels in VASP, 4 runs (102 atoms): 183 to 311 s each on 16 vCPUs (AMD EPYC).", "r²SCAN optical spectrum in VASP, 4 runs (102 atoms): 774 to 1,125 s each on 16 vCPUs (AMD EPYC, Intel Xeon).", "r²SCAN response to a field in VASP (again, by damped steps, as the Born charges had missed their sum rule) (102 atoms): 2,260 s on 16 vCPUs (AMD EPYC)."]}